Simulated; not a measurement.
{"formula": "BaCaTiF7", "space_group": "P2_1/c", "property": "magnetic ground state among collinear orders", "method": {"name": "r²SCAN+U (U = 1.4 eV on Ti)", "program": "dft", "known_error": "On oxides and halides with a U in our tests, it told rightly whether a magnet has a net moment or is an antiferromagnet in 158 of 184, missed measured ordered moments by 0.3 μB on average, and gave an order to 10 of 11 that really have none. Its competing phases and elements may have used any of our builds. Put on one zero, their energies agreed within 0.13 meV per atom in nine of ten, but about one magnetic run in fifty ended in another state."}, "notes": ["The moments are spins alone, and a site's is that within a sphere whose radius is about 0.4 of its atom's shortest bond.", "In our tests on five chlorides and bromides, the gap in r²SCAN with a U was up to 1.5 eV too narrow. We have tested no fluoride, whose gap may be several eV too narrow.", "A U can give moments to a compound with one d electron that really has none, as it does the metal SrVO₃, and VO₂, whose ions really pair."], "caution": "Some of these results are doubtful; see the notes after them.", "values": {"magnetic_order": "ferromagnetic", "kind_of_order_is_decided_in_this_method": false, "net_moment_μB_per_formula_unit": 1.0, "magnetisation_T": 0.08, "site_moments_μB": {"Ti": 0.7}}, "structure": {"cell": {"a": 5.663, "b": 10.904, "c": 9.412, "beta": 91.87}, "sites": [["Ba", "4e", 0.223, 0.1561, 0.473], ["Ca", "4e", 0.2129, 0.5696, 0.3648], ["Ti", "4e", 0.3043, 0.6561, 0.7085], ["F", "4e", 0.0157, 0.7454, 0.7743], ["F", "4e", 0.0991, 0.5162, 0.1456], ["F", "4e", 0.1499, -0.0126, 0.1084], ["F", "4e", 0.2231, 0.7368, 0.5284], ["F", "4e", 0.4049, 0.1093, 0.8979], ["F", "4e", 0.4082, 0.5572, 0.8641], ["F", "4e", 0.4918, 0.698, 0.2765]], "relaxed_in": "r²SCAN+U (U = 1.4 eV on Ti)", "starting_structure": "a calculated one from the Materials Project"}, "ground_state": {"method": "r²SCAN+U", "program": "dft", "energy_above_hull_meV_per_atom": 25}, "notes_on_the_results": {"notes": ["The lowest orders that were compared lie within 1 meV per magnetic atom of each other, so in this method the crystal would order only below about 10 K, if at all, unless other pairs of spins couple more strongly.", "The crystal's relaxation moved far from the starting structure.", "The magnetic order is undecided, since the lowest states are too close to rank with confidence. One of them has opposed spins and no net moment, and the values are for another.", "This is the lowest state found from 19 collinear starts. With the full k-points, and relaxed only where that promised a gain, the best other state, in which the share of Ti–Ti pairs that are opposed is none at 5.13 Å, none at 5.66 Å and all at 5.70 Å, lies within 0.1 meV per Ti of it.", "The electrons with a U may settle in several states, and this is the lowest that a search found in this cell."]}}